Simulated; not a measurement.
{"formula": "Ti19Se20", "space_group": "P1", "property": "band gap", "method": {"name": "HSE06, without phonons or spin–orbit coupling", "program": "dft", "known_error": "In our tests on 44 magnetic insulators of 3d metals, HSE06 missed the measured gap, mostly an edge of absorption, by 0.7 eV on average, and was usually too wide."}, "notes": ["HSE06 can hold up moments and open a false gap in a compound that is really a metal, as many with one d electron or a mixed valence are.", "The remaining notes are on the crystal's structure and ground state.", "Without a U, r²SCAN can turn an insulating sulfide or selenide with moments into a metal, as r²SCAN did GaV₄S₈ in our tests, though most such metals had no gap in HSE06 either.", "r²SCAN can give a metal moments that are too large, or that the real one lacks, and can choose the wrong order."], "caution": "The crystal's structure or ground state is in some doubt; see the notes after the results.", "structure": {"cell": {"a": 7.201, "b": 9.563, "c": 11.421, "alpha": 94.93, "beta": 99.63, "gamma": 111.46}, "sites": [["Ti", "1a", 0, 0, 0], ["Ti", "1a", 0.0069, 0.3738, 0.6143], ["Ti", "1a", 0.0692, 0.8874, 0.5888], ["Ti", "1a", 0.1255, 0.2919, 0.2165], ["Ti", "1a", 0.1959, 0.8077, 0.1977], ["Ti", "1a", 0.2266, 0.175, 0.812], ["Ti", "1a", 0.3008, 0.697, 0.7906], ["Ti", "1a", 0.3117, 0.0939, 0.4088], ["Ti", "1a", 0.3769, 0.6124, 0.3901], ["Ti", "1a", 0.4104, 0.9786, 0.0117], ["Ti", "1a", 0.4851, 0.4973, 0.998], ["Ti", "1a", 0.534, 0.8657, 0.6244], ["Ti", "1a", 0.5957, 0.3833, 0.6093], ["Ti", "1a", 0.6083, 0.7862, 0.2087], ["Ti", "1a", 0.692, 0.3073, 0.1948], ["Ti", "1a", 0.714, 0.6932, 0.8044], ["Ti", "1a", 0.7802, 0.2096, 0.7888], ["Ti", "1a", 0.8989, 0.1028, 0.3941], ["Ti", "1a", 0.9179, 0.483, 0.0197], ["Se", "1a", 0.0304, 0.5272, 0.2472], ["Se", "1a", 0.0943, 0.2878, 0.9778], ["Se", "1a", 0.1104, 0.8878, 0.825], ["Se", "1a", 0.1753, 0.6574, 0.5596], ["Se", "1a", 0.2367, 0.3337, 0.454], ["Se", "1a", 0.304, 0.098, 0.1822], ["Se", "1a", 0.3052, 0.6907, 0.0246], ["Se", "1a", 0.3799, 0.4555, 0.762], ["Se", "1a", 0.4218, 0.1053, 0.6417], ["Se", "1a", 0.5039, 0.9008, 0.3864], ["Se", "1a", 0.5148, 0.4989, 0.2302], ["Se", "1a", 0.577, 0.2599, 0.9618], ["Se", "1a", 0.6353, 0.9317, 0.8538], ["Se", "1a", 0.6947, 0.6717, 0.5704], ["Se", "1a", 0.713, 0.295, 0.4277], ["Se", "1a", 0.7781, 0.0637, 0.1604], ["Se", "1a", 0.8289, 0.7231, 0.0453], ["Se", "1a", 0.905, 0.4983, 0.7863], ["Se", "1a", 0.9108, 0.0896, 0.6291], ["Se", "1a", 0.9751, 0.8592, 0.3578]], "relaxed_in": "r²SCAN", "starting_structure": "a calculated one from the Materials Project"}, "values": {"band_gap_eV": 0.45, "gap_type": null, "least_direct_gap_eV": null}, "ground_state": {"method": "r²SCAN", "program": "dft", "energy_above_hull_meV_per_atom": 17, "band_gap_eV": 0.0, "magnetic_order": "antiferromagnetic", "kind_of_order_is_decided_in_this_method": false}, "notes_on_the_results": {"notes": ["Whether the gap is direct is left open, since the calculated cell, of 78 atoms, is nearly 10 copies of a smaller one, whose bands it folds together.", "The remaining notes are on the crystal's structure and ground state.", "The crystal's relaxation began in space group P-1 with 39 atoms in the primitive cell, and didn't keep that symmetry.", "The magnetic order is undecided, since the lowest states are too close to rank with confidence.", "Against the structure on which the magnetic orders were first compared, the lowest one's relaxation shifts atoms by up to 0.36 Å."]}, "run_times": {"this_property": ["HSE06 single point with band energies, 2 runs (78 atoms, 4 k-points, bands at 3 k-points, spin-polarised): 7.0 to 7.3 min each on 32 vCPUs (AMD EPYC).", "PBEsol+U single point, 2 runs (78 atoms, 4 k-points, spin-polarised): 2.4 min each on 16 vCPUs (Intel Xeon).", "PBEsol+U search for the lowest filling of the orbitals (78 atoms, 4 k-points, spin-polarised, light settings): 30 min on 32 vCPUs (AMD EPYC).", "Together these used 25 vCPU-hours."]}}